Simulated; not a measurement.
{"formula": "Ca3Ga3TaSi2O14", "space_group": "P321", "property": "dielectric response", "method": {"name": "r²SCAN perturbation theory, at 0 K", "program": "dft", "known_error": "In our tests against measurements, in r²SCAN, electronic permittivities under 5, in transition metals' compounds, were typically 10% off (4 crystals), and static ones from 20 to 40 were 16% off (20, mostly measured at room temperature)."}, "notes": ["The indices and the reflectance, at normal incidence, hold well below the gap and above the vibrations, and the polarisability is by Clausius and Mossotti's relation. A single permittivity is a mean over directions, and the single index and the reflectance follow from the mean electronic permittivity. The principal indices are listed lowest first, and the birefringence is their spread.", "Tensors have x along a and y in the plane of a and b, and a Born tensor is that of the atom at its site's listed position, with a row for each direction of the field. An element's sites are numbered in the structure's order.", "The listed frequencies are harmonic, at Γ and transverse, with each degenerate set given once. Stability away from Γ wasn't calculated.", "The static permittivity is for a cell that keeps its shape, so it leaves out any part from a piezoelectric strain.", "The values leave out spin–orbit coupling.", "The remaining notes are on the crystal's structure and ground state.", "In a wide-gap oxide of Ti, V, Nb, Ta, Mo or W, the gap in r²SCAN is typically 0 to 15% below the measured edge of absorption, by our tests."], "structure": {"cell": {"a": 8.105, "c": 4.978}, "sites": [["Ca", "3e", 0.4235, 0, 0], ["Ga", "3f", 0.7448, 0, 0.5], ["Ta", "1a", 0, 0, 0], ["Si", "2d", "1/3", "2/3", 0.5511], ["O", "2d", "1/3", "2/3", 0.2304], ["O", "6g", 0.0846, 0.2252, 0.2361], ["O", "6g", 0.1554, 0.679, 0.6903]], "relaxed_in": "r²SCAN", "starting_structure": "a measured one from the Crystallography Open Database"}, "values": {"static_permittivity": 23.7, "electronic_permittivity": 3.27, "ionic_permittivity": 20.4, "refractive_index": 1.81, "principal_refractive_indices": [1.787, 1.787, 1.855], "birefringence": 0.068, "reflectance_below_the_gap": 0.083, "electronic_polarisability_Å3_per_formula_unit": 29.2, "static_permittivity_tensor": [[20.4, 0, 0], [0, 20.4, 0], [0, 0, 30.2]], "electronic_permittivity_tensor": [[3.19, 0, 0], [0, 3.19, 0], [0, 0, 3.44]], "born_charges_e": [{"site": "Ca", "mean": 2.49, "tensor": [[2.82, 0, 0], [0, 2.31, 0.07], [0, 0.13, 2.33]]}, {"site": "Ga", "mean": 2.97, "tensor": [[3.26, 0, 0], [0, 2.43, -0.35], [0, 0.29, 3.22]]}, {"site": "Ta", "mean": 5.75, "tensor": [[5.03, 0, 0], [0, 5.03, 0], [0, 0, 7.2]]}, {"site": "Si", "mean": 3.09, "tensor": [[3.17, 0.08, 0], [-0.08, 3.17, 0], [0, 0, 2.95]]}, {"site": "O1", "mean": -1.8, "tensor": [[-1.64, 0.02, 0], [-0.02, -1.64, 0], [0, 0, -2.13]]}, {"site": "O2", "mean": -2.18, "tensor": [[-1.54, 0.04, -0.32], [0.1, -2.41, -0.76], [-0.25, -0.87, -2.59]]}, {"site": "O3", "mean": -1.94, "tensor": [[-2.59, 0.25, 0.08], [0.27, -1.57, 0.14], [0.1, 0.15, -1.66]]}], "infrared_active_frequencies_cm-1": [47, 71, 107, 111, 139, 146, 155, 165, 171, 207, 230, 233, 249, 273, 291, 299, 311, 320, 333, 447, 465, 485, 522, 538, 568, 600, 613, 629, 648, 700, 873, 884, 928, 996], "permittivity_that_each_adds": [5.97, 7.23, 0.44, 0.14, 0.83, 0.82, 0.0, 0.46, 0.01, 0.17, 1.24, 0.24, 0.15, 0.15, 0.05, 0.09, 0.01, 0.42, 0.1, 0.53, 0.0, 0.04, 0.04, 0.31, 0.01, 0.48, 0.0, 0.0, 0.16, 0.0, 0.17, 0.01, 0.06, 0.07], "other_optical_frequencies_cm-1": [157, 199, 241, 270, 367, 585, 622, 799, 886, 998], "highest_polar_longitudinal_frequency_cm-1": 1038}, "measured": ["Measured: static permittivity 17.2 (langasite type, single crystal, along a, 290 K).", "Measured: static permittivity 21.8 (along c, impedance).", "Measured: static permittivity 18.2 (langasite type, ordered, single crystal, along a, 298 K)."], "ground_state": {"method": "r²SCAN", "program": "dft", "energy_above_hull_meV_per_atom": 4, "magnetic_order": "none"}, "notes_on_the_results": {"notes": ["Of the 20.4 that the ions add to the mean permittivity, 7.23 comes from the vibration at 71 cm⁻¹ (kinetic energy 75% Ca and 17% O) and 5.97 from that at 47 cm⁻¹ (76% O and 17% Ca). The polar vibrations' mean frequency, weighted by what each adds and taken over inverse squares, is 68 cm⁻¹.", "The lowest optical vibration's kinetic energy is 76% O and 17% Ca, and the highest one's 57% O and 43% Si."]}, "run_times": {"this_property": ["r²SCAN DFPT Γ-point phonons, permittivity and Born charges with their ground state (23 atoms, 36 k-points, 36-point k-mesh for the density and further k-points of its own for the field's response): 78 s on 16 vCPUs (Intel Xeon)."]}}